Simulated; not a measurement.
{"formula": "Sc2CuSb", "space_group": "Amm2", "property": "Mössbauer parameters", "of": {"nucleus": "121Sb"}, "method": {"name": "r²SCAN", "program": "dft", "known_error": "In our tests its isomer shifts missed 16 measured ones by 0.5 mm/s on average, and its quadrupole couplings missed 83 measured ones of various elements, three of them Sb's, by 10% in the median."}, "notes": ["The parameters are for atoms at rest. Velocities are for the γ ray of 37.13 keV. The coupling is eQVzz, for the ground level's tabulated quadrupole moment Q of −543 mb (Stone, IAEA, INDC(NDS)-0833, 2021).", "The hyperfine field rests on the calculated magnetic order, leaves out its orbital and dipolar parts, and isn't given as a value. At Sb in Pd₂MnSb it was 15% too large (Phys. Rev. C 13, OSTI 7362589).", "The isomer shift is against InSb, from the density at the nucleus by a straight line that is fitted to the measured shifts of 16 sites. In our tests that line put InSb itself at +0.47 mm/s, and not at zero. How well it ranks similar crystals hasn't been tested.", "Spin–orbit coupling is left out, which can move the gradients at and beside Sb. In our tests it moved some heavy elements' by next to nothing, and Bi's in Bi₂Se₃ by over half.", "The gradients are those of the magnetic state, whose order, uneven filling of the orbitals or slight distortion can give a site a gradient or an asymmetry that the structure's symmetry forbids."], "caution": "The crystal's structure or ground state is in some doubt; see the notes after the results.", "structure": {"cell": {"a": 4, "b": 3.94, "c": 10.535}, "sites": [["Sc", "2a", 0, 0, 0], ["Sc", "2b", 0.5, 0, 0.2954], ["Cu", "2a", 0, 0, 0.7415], ["Sb", "2b", 0.5, 0, 0.5778]], "relaxed_in": "r²SCAN", "starting_structure": "a calculated one from the Alexandria database"}, "values": {"sites": {"Sb": {"isomer_shift_mm_per_s": 1.96, "quadrupole_coupling_mm_per_s": 2.78, "Vzz_1e21_V_per_m2": -6.33, "asymmetry": 0.54, "Vzz_axis": "along b", "contact_hyperfine_field_T": null}}}, "ground_state": {"method": "r²SCAN", "program": "dft", "energy_above_hull_meV_per_atom": 88, "magnetic_order": "ferromagnetic", "kind_of_order_is_decided_in_this_method": false}, "notes_on_the_results": {"notes": ["At Sb the calculation gives a contact hyperfine field of −2.4 T, counted as positive along the crystal's net spin moment.", "By Löwdin's projections, Sb's valence shell holds 1.57 s and 4.15 p electrons, of which the p orbital along the axis of Vzz holds 1.39 electrons, and the two across it 1.38 each on average. These counts move charge from anions to cations, so they compare only between sites with like neighbours, and to about 0.03 electron. In our tests an imbalance of under 0.2 electron followed the gradient poorly. In a few test crystals an s electron was worth about −19 mm/s of shift, and a p electron +1.", "The remaining notes are on the crystal's structure and ground state.", "The magnetic order is undecided, since the lowest states are too close to rank with confidence. DFT often gives a metal weak moments that the real one lacks, so this one's may not be real."]}, "run_times": {"this_property": ["r²SCAN single point with electric field gradients, 2 runs (4 atoms, spin-polarised): 85 s (5,040 k-points) and 2.8 min (12,348 k-points) on 16 vCPUs (AMD EPYC).", "r²SCAN single point (4 atoms, 3,024 k-points, spin-polarised): 74 s on 16 vCPUs (AMD EPYC).", "Together these used 87 vCPU-minutes."]}}